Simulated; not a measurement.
{"formula": "Mn3O4F2", "space_group": "Cm", "property": "magnetic ground state among collinear orders", "method": {"name": "r²SCAN+U (U = 1.7 eV on Mn)", "program": "dft", "known_error": "On oxides and halides with a U in our tests, it told rightly whether a magnet has a net moment or is an antiferromagnet in 158 of 184, missed measured ordered moments by 0.3 μB on average, and gave an order to 10 of 11 that really have none. Its competing phases and elements may have used any of our builds. Put on one zero, their energies agreed within 0.13 meV per atom in nine of ten, but about one magnetic run in fifty ended in another state."}, "notes": ["The moments are spins alone, and a site's is that within a sphere whose radius is about 0.4 of its atom's shortest bond.", "A label such as Mn1 counts that element's sites, in the structure's order.", "In our tests on oxides, the gap in r²SCAN with a U missed measured ones by 0.5 eV on average, and was about as often too wide as too narrow."], "caution": "Some of these results are doubtful; see the notes after them.", "values": {"magnetic_order": "antiferromagnetic", "kind_of_order_is_decided_in_this_method": true, "net_moment_μB_per_formula_unit": 0.0, "site_moments_μB": {"Mn1": [3.27, -3.27], "Mn2": [3.34, -3.34], "Mn3": [2.47, -2.47], "Mn4": [2.67, -2.67], "Mn5": [3.25, -3.25], "Mn6": [3.33, -3.33], "O2": [0.09, -0.09], "O3": [0.03, -0.03], "F1": [0.03, -0.03], "F2": [0.03, -0.03]}, "list_of_orders": [{"order": "spins opposed in none of the Mn1–Mn3 pairs at 2.89 Å, none of the Mn4–Mn6 pairs at 2.96 Å, all of the Mn2–Mn6 pairs at 2.97 Å, half of the Mn1–Mn6 pairs at 3.41 Å, half of the Mn1–Mn4 pairs at 3.45 Å, half of the Mn4–Mn5 pairs at 3.46 Å and all of the Mn1–Mn6 pairs at 3.88 Å", "energy_meV_per_magnetic_atom": -14.1}, {"order": "the ground state's order (spins opposed in all of the Mn1–Mn3 pairs at 2.89 Å, all of the Mn4–Mn6 pairs at 2.96 Å, all of the Mn2–Mn6 pairs at 2.97 Å, none of the Mn1–Mn6 pairs at 3.41 Å, all of the Mn1–Mn4 pairs at 3.45 Å, all of the Mn4–Mn5 pairs at 3.46 Å and all of the Mn1–Mn6 pairs at 3.88 Å)", "energy_meV_per_magnetic_atom": -12.0}, {"order": "spins opposed in none of the Mn1–Mn3 pairs at 2.89 Å, all of the Mn4–Mn6 pairs at 2.96 Å, all of the Mn2–Mn6 pairs at 2.97 Å, all of the Mn1–Mn6 pairs at 3.41 Å, none of the Mn1–Mn4 pairs at 3.45 Å, none of the Mn4–Mn5 pairs at 3.46 Å and all of the Mn1–Mn6 pairs at 3.88 Å", "energy_meV_per_magnetic_atom": -11.6}, {"order": "parallel spins", "energy_meV_per_magnetic_atom": 0}]}, "structure": {"cell": {"a": 9.235, "b": 6.164, "c": 7.378, "beta": 116.57}, "sites": [["Mn", "2a", 0, 0, 0], ["Mn", "2a", -0.0049, 0, 0.4891], ["Mn", "2a", 0.3147, 0, 0.3435], ["Mn", "2a", 0.3321, 0, 0.817], ["Mn", "2a", 0.6505, 0, 0.6711], ["Mn", "2a", 0.6561, 0, 0.1672], ["O", "2a", 0.1059, 0, 0.2839], ["O", "2a", 0.4133, 0, 0.6226], ["O", "4b", 0.1611, 0.1968, 0.6691], ["O", "4b", 0.3233, 0.3025, 0.3315], ["O", "4b", 0.492, 0.1945, 0.9877], ["F", "2a", 0.2485, 0, 0.0409], ["F", "2a", 0.5391, 0, 0.374], ["F", "2a", 0.7596, 0, 0.9603], ["F", "2a", 0.8881, 0, 0.7084]], "relaxed_in": "r²SCAN+U (U = 1.7 eV on Mn)", "starting_structure": "a calculated one from the Materials Project"}, "ground_state": {"method": "r²SCAN+U", "program": "dft", "energy_above_hull_meV_per_atom": 42}, "notes_on_the_results": {"notes": ["By their coarse meshes of k-points, the list's energies can be several meV off.", "Another structure of this formula, one from the Materials Project in space group P-1, lies 6 meV per atom below the crystal.", "Spins are opposed in all of the Mn1–Mn3 pairs at 2.88 Å and in all of the Mn4–Mn6 pairs at 2.95 Å. The pairs that F bridges at over 140° are Mn–F–Mn at 3.96 Å (145°), all opposed.", "This is the lowest state found from 48 collinear starts. The list's distances and energies, per Mn, are from rougher runs with fewer k-points, on the structure relaxed from parallel spins. With the two compared states relaxed and with the full k-points, this state lies 17.5 meV per Mn below parallel spins. The order that is lowest in the list has no final run to set against this one, so the pattern of the opposed spins is in doubt. The list leaves out further states, from −10.8 up.", "The electrons with a U may settle in several states, and this is the lowest that a search found in this cell."]}}